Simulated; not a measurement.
{"formula": "ThO2", "space_group": "Fm-3m", "property": "an insulator's quasiparticle gap, as photoemission measures it", "method": {"name": "a repeat of G₀W₀, starting from the crystal as relaxed in r²SCAN", "program": "Our DFT code for the ground state", "settings": {"start": "r²SCAN"}, "as_run": ["VASP couldn't repeat G₀W₀ from r²SCAN. VASP has no PAW file for GW of Th."], "the_first_calculation_in_general": "One step of many-body perturbation theory corrects a starting functional's band edges for screened exchange and correlation. Excitons, phonons and spin–orbit coupling, which usually lower absorption edges, are left out. Started from r²SCAN it averaged 0.1 eV above 24 simple solids' measured gaps, and started from HSE06 0.3, scattering by 0.2. From r²SCAN, shallow filled d levels left gaps too narrow, by 1.4 eV in CuCl and 0.5 in ZnO, probably partly because our basis is incomplete. Our DFT code calculates the quasiparticle levels. Our own scripts extrapolate them in plane waves and k-points, interpolate the corrections onto the crystal's denser bands, and for heavy atoms may estimate spin–orbit coupling from its effect in r²SCAN."}, "values": {}, "structure": {"cell": {"a": 5.602}, "sites": [["Th", "4a", 0, 0, 0], ["O", "8c", 0.25, 0.25, 0.25]], "relaxed_in": "r²SCAN", "starting_structure": "a measured one from the Crystallography Open Database"}, "notes_on_the_results": {"notes": ["VASP couldn't repeat G₀W₀ from r²SCAN. VASP has no PAW file for GW of Th."]}}